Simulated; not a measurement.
{"formula": "Bi2O2Se", "space_group": "I4/mmm", "property": "barrier to an ion's migration", "of": {"ion": "O", "charge": -2, "mechanism": "vacancy", "path": "the easiest"}, "method": {"name": "r²SCAN in a supercell, on paths from nudged elastic bands in the learned potential PET-MAD", "program": "The DFT code, with UPET 0.3.1 and ASE 3.30 for the paths", "known_error": "For doubly charged ions in crystals without moments we have compared only four barriers with measurements, which plain r²SCAN missed by 0.1 to 0.3 eV, three of them too low."}, "notes": ["The barrier is the least energy, above the lowest form of one isolated vacancy, at which the hops that were found join into an endless path. The energy to make the vacancy, its binding to other defects, and zero-point motion are left out.", "The supercell has 45 atoms and repeats every 10.3 Å, with the crystal's lattice held. The vacancy is made by removing O²⁻, against a uniform background charge, so no polaron goes with it.", "The potential's own values come from structures that the learned potential PET-MAD relaxed and DFT didn't. The potential was trained on r²SCAN, and has no notion of charge.", "Within one search, any second potential only recalculates the energies, with no atom moved, and its figures aren't given here.", "The search follows a limited number of forms and hops, and can miss a lower path.", "Fixed settings of the search for hops, unless a run says otherwise: BFGS relaxes the defect's forms to 0.015 eV/Å or for 150 steps, whichever comes first. A band starts with 5 to 9 images between its ends, and has springs of 1 eV/Å² and the improved tangent. FIRE moves it to 0.3 eV/Å or for 25 steps, and then, with its top image climbing and looser limits for the others, to 0.04 eV/Å or for 80 steps. A band that passes a resting place is split there. A top image that hasn't settled is then moved on its own, by BFGS. A hop is given up if its ends relax to other places, if over 0.12 eV/Å is left on its top image, or if an atom jumps over 2.2 Å between images. In a larger cell BFGS relaxes each form and saddle to 0.01 eV/Å or for 110 steps, with a saddle kept from moving along its band. Any band still running 120 minutes into the search is stopped, and so is any relaxation at 180 minutes.", "Fixed settings of DFT's correction of a hop: it takes up to 10 quasi-Newton steps, which start from the potential's force constants and move no atom over 0.2 Å. They end once the next is predicted to change the energy by under 0.02 eV, or 0.06 after the last that is allowed, and that change is added. A saddle whose first forces reach 0.15 eV/Å (rms) is also tested by a step off it.", "The values leave out spin–orbit coupling.", "The remaining notes are on the crystal's structure and ground state.", "Without spin–orbit coupling, the gap in r²SCAN of a compound of Pb, Bi or Po can be far wider than the real one, as it is in PbTe and Bi₂Te₃.", "With spin–orbit coupling a gap in r²SCAN is usually too narrow, so it needn't be nearer the real one than the gap without."], "caution": "Some of these results are doubtful; see the notes after them.", "values": {"barrier_eV": 0.2, "path_crosses_the_crystal": "in the ab plane", "hops_calculated_in_DFT": [{"between": "two O sites", "length_Å": 2.75, "direction": "along ⟨110⟩", "saddle_above_the_lowest_form_eV": 0.2}], "neighbours_of_the_moving_ion": {"at_the_limiting_saddle": "2 Bi at 2.06 Å and 4 O at 3.01 Å", "nearest_other_atom_there": "Bi at 3.58 Å", "nearest_Bi_there_had_they_not_moved": "1.86 Å", "nearest_Bi_when_it_is_on_its_lattice_site": "4 at 2.32 Å"}, "by_the_learned_potential_alone": {"barrier_without_size_correction_eV": null, "energies_along_the_limiting_hop_without_size_correction_eV": [0.02, 0.42, 0.58, 0.79, 0.49, 0.23, 0.04], "limiting_hop_bows_by_Å": 0.0}}, "structure": {"cell": {"a": 3.893, "c": 12.287}, "sites": [["Bi", "4e", 0, 0, 0.3524], ["O", "4d", 0, 0.5, 0.25], ["Se", "2a", 0, 0, 0]], "relaxed_in": "r²SCAN", "starting_structure": "a calculated one from the Materials Project"}, "ground_state": {"method": "r²SCAN", "program": "dft", "energy_above_hull_meV_per_atom": 0, "magnetic_order": "none"}, "notes_on_the_results": {"notes": ["The barrier isn't corrected for the strain between the defect and its periodic copies, which is often worth 0.1 eV. The potential's correction, from a cell of 270 atoms (16.9 Å), wasn't applied, since the potential is too far from r²SCAN here. By a sum over point charges, the charge's interaction with its copies makes the barrier too high by about 0.5 eV divided by the static permittivity, which wasn't calculated.", "On the potential's vacancy and saddle, r²SCAN found forces of 0.25 eV/Å (rms). Relaxing them in r²SCAN moved atoms by up to 0.72 Å. That took 8 steps for the vacancy and 1 step for the saddle.", "No barrier is given for all three directions, since DFT didn't settle the saddle in 10 steps from the learned potential's structure.", "The potential's own barrier has no value, since the vacancy's forms shift against each other by 0.67 eV between supercells of 45 and 270 atoms. Taken as they stand, its energies give 0.79 eV in this supercell."]}, "run_times": {"this_property": ["The learned potential PET-MAD, relaxations and nudged elastic bands for a vacancy's hops (44 atoms, at least 3 paths, minima and saddles relaxed again with 269 atoms): 5.0 min on 16 vCPUs (AMD EPYC).", "The learned potential PET-MAD, finite-difference Hessian to precondition DFT's steps, 2 runs (44 atoms): 20 s each on 4 vCPUs (Intel Xeon).", "r²SCAN single point, 11 runs (44 atoms, 4 k-points, charged cell): 41 s to 2.0 min each on 4 vCPUs (Intel Xeon), summing to 14 min.", "Together these used 2.3 vCPU-hours."]}}